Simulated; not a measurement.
{"formula": "Y2Pt4Zn3", "space_group": "Cmce", "property": "Bader charges", "method": {"name": "r²SCAN, with Bader's analysis of the density", "program": "our DFT code", "known_error": "In our tests on over 100 crystals, our DFT code's and VASP's mean charges of an element differed by 0.01 e in the median, and by about 0.3 e at most, in perchlorates, where our DFT code's match a calculation with all the electrons."}, "notes": ["Sites are numbered by element in the order of the structure's list, and are given only where an element's atoms differ by 0.05 e or more.", "A Bader charge is not an oxidation state: in a salt it's usually smaller, and in an alloy it also counts how the atoms share the space.", "Our own script averages the atoms' charges, and gives any maximum of the density on a bond between two like atoms of a non-metal or metalloid to those atoms.", "Electrons between the atoms, as in an electride, count as an atom's unless the density has a maximum there.", "The values leave out spin–orbit coupling."], "values": {"mean_charges_e": {"Y": 1.83, "Pt": -1.18, "Zn": 0.36}, "charges_of_unlike_sites_e": {"Pt1": -1.1, "Pt2": -1.27, "Zn1": 0.42, "Zn2": 0.33}, "mean_basin_volumes_Å3": {"Y": 14.5, "Pt": 23.0, "Zn": 12.3}}, "structure": {"cell": {"a": 5.558, "b": 15.134, "c": 7.508}, "sites": [["Y", "8f", 0, 0.111, 0.4129], ["Pt", "8e", 0.25, 0.4411, 0.25], ["Pt", "8f", 0, 0.1778, 0.0264], ["Zn", "4a", 0, 0, 0], ["Zn", "8e", 0.25, 0.2716, 0.25]], "relaxed_in": "r²SCAN", "starting_structure": "a calculated one from the Open Quantum Materials Database"}, "ground_state": {"method": "r²SCAN", "program": "our DFT code", "energy_above_hull_meV_per_atom": 0, "magnetic_order": "none"}, "run_times": {"this_property": ["Our DFT code, r²SCAN single point with Bader charges (18 atoms, 320 k-points): 20 s on 16 vCPUs (AMD EPYC)."]}}